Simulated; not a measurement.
{"formula": "AlSiP", "space_group": "P3m1", "property": "spin–orbit splittings at the band edges", "method": {"name": "r²SCAN with spin–orbit coupling", "program": "dft", "known_error": "In our tests on 11 semiconductors with no atom heavier than tellurium, r²SCAN's split-off energies were typically 5% under the measured ones (in Carrier and Wei, arXiv:cond-mat/0403409), while its gaps are usually too narrow, and its spin splittings have had only one test against measurement (Sakano et al., arXiv:1205.3005)."}, "notes": ["The bands, and so the gap, were made self-consistent with spin–orbit coupling, with no atom moved.", "The remaining notes are on the crystal's structure and ground state.", "The gap in r²SCAN is typically 20 to 30% too narrow, by our tests."], "structure": {"cell": {"a": 3.865, "c": 9.527}, "sites": [["Al", "1a", 0, 0, 0], ["Al", "1b", "1/3", "2/3", 0.3331], ["Si", "1a", 0, 0, 0.7401], ["Si", "1c", "2/3", "1/3", 0.6586], ["P", "1b", "1/3", "2/3", 0.0863], ["P", "1c", "2/3", "1/3", 0.4181]], "relaxed_in": "r²SCAN", "starting_structure": "a calculated one from the Alexandria database"}, "values": {"r²SCAN_gap_without_the_coupling_eV": 1.29, "r²SCAN_gap_with_the_coupling_eV": 1.27, "valence_top_at": "Γ", "conduction_bottom_at": "M", "valence_spin_splitting_meV": 0, "valence_spin_splitting_coefficient_α_eV_Å": "under 0.05", "conduction_spin_splitting_meV": 0, "conduction_spin_splitting_coefficient_α_eV_Å": "under 0.05"}, "ground_state": {"method": "r²SCAN", "program": "dft", "energy_above_hull_meV_per_atom": 58, "magnetic_order": "none"}, "notes_on_the_results": {"notes": ["Without the coupling, the valence edge at Γ has three levels within 146 meV. With it, the second pair of levels there lies 30 meV lower than the first, and the third 165 meV lower. The closest fit to one threefold level has a split-off energy of 49 meV. That doesn't count as a value, since unrelated levels can fit so small an energy by chance.", "Without the coupling, the conduction edge isn't a threefold level that lies clear of the other bands, so it gets no split-off energy.", "Spins at the valence edge: the band's two branches lie within 1 meV of each other. Near Γ they have no splitting that is linear in k, or one with a coefficient under 0.05 eV Å.", "Spins at the conduction edge: the band's two branches lie within 1 meV of each other. Near M they have no splitting that is linear in k, or one with a coefficient under 0.05 eV Å."]}, "run_times": {"this_property": ["r²SCAN+SOC single point with band energies (6 atoms, 72 k-points, with a search for the band edges over many further k-points): 6 s on 16 vCPUs (AMD EPYC)."]}}